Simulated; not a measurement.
{"formula": "MnWO4", "space_group": "P2/c", "property": "how the gap and the moments change with volume and pressure", "method": {"name": "a calculation under pressure, starting from the crystal as relaxed in optB86b-vdW", "program": "VASP 6.6.1", "run_in": "optB86b-vdW", "as_run": ["VASP calculated the response to pressure, in optB86b-vdW."], "in_general": "The crystal is held at 2% less and more volume, or 1% if its gap is narrow, with its shape and atoms relaxed, in the ground state's own method and magnetic order. The gap is that method's own, and not a hybrid's. No slope counts where the two sides differ widely, as when another band edge or spin state takes over. Our DFT code or VASP gives each cell's forces, stress, moments and levels. Our DFT code relaxes the atoms, and our own scripts do so for VASP, whose stress they correct for its cutoff. They also choose the cells and take differences."}, "values": {"gap's_slope_with_the_logarithm_of_the_volume_in_eV": 4.36, "gap's_slope_with_pressure_in_meV_per_GPa": -33.6, "least_direct_gap's_slope_with_the_logarithm_of_the_volume_in_eV": 4.63, "growth_of_the_moments_for_1%_more_volume_in_%": 0.34, "bulk_modulus_under_hydrostatic_pressure_in_GPa": 130}, "structure": {"cell": {"a": 4.739, "b": 5.737, "c": 4.995, "beta": 91.06}, "sites": [["Mn", "2e", 0, 0.1763, 0.25], ["W", "2f", 0.5, 0.678, 0.25], ["O", "4g", 0.2428, 0.124, 0.5995], ["O", "4g", 0.2834, 0.3939, 0.0622]], "relaxed_in": "optB86b-vdW", "starting_structure": "a measured one from the Crystallography Open Database"}, "notes_on_the_results": {"notes": ["VASP calculated the response to pressure, in optB86b-vdW.", "Under pressure: with 2% less and more volume (steps of 0.02 in ln V), and the shape and atoms relaxed, in the same magnetic order, the pressure changes by +2.73 and −2.45 GPa, which is a bulk modulus of 130 GPa. Each 1% of volume changes a by 0.39%, b by 0.42% and c by 0.19%.", "The optB86b-vdW gap changes by −85 meV when squeezed and by +89 meV when stretched, so dE/d ln V is 4.36 eV and dE/dP is −33.6 meV per GPa.", "The least direct gap changes by −98 meV when squeezed and by +87 meV when stretched, so its dE/d ln V is 4.63 eV and its dE/dP is −35.7 meV per GPa.", "The integral of the spin density's size, which is 0.78 μB per atom, changes by −0.71% when squeezed and by +0.64% when stretched, so d ln m/d ln V is 0.34."]}, "run_times": {"this_calculation": ["The learned potential PET-OMat, finite-difference Hessian to precondition DFT's relaxation, 7 runs (24 atoms): 11 to 13 s each on 4 vCPUs (AMD EPYC), summing to 82 s.", "VASP, optB86b-vdW relaxation in a fixed cell, 7 runs (24 atoms, 144 k-points, spin-polarised): from 11 min (2 steps) to 31 min (4 steps) on 32 vCPUs, summing to 2.2 h.", "VASP, optB86b-vdW single point with band energies, 3 runs (24 atoms, 144 k-points, bands at 45 k-points, spin-polarised): 16 to 25 min each on 32 vCPUs, summing to 59 min.", "Together these used 103 vCPU-hours."]}}